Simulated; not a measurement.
{"property": "core-level binding energies and their shifts (XPS)", "surface": "bare rutile TiO₂(110)", "species": "AcOH (acetic acid), after a reaction on the surface. It is split into C2H3O2 (bonded to the surface's Ti) and H (bonded to the surface's O). Within the adsorbate 1 O–H bond opened.", "structure_from": "r²SCAN+rVV10 in our DFT code relaxed it, after a search with a learned potential. That search was for the whole adsorbate and met this product on the way, so other products may lie lower, and the barrier to it wasn't calculated. In that functional it lies at -2.32 eV from the clean slab and the free adsorbate.", "series": ["Core levels of the products of the adsorption of AcOH on the bare (110) faces of rutile oxides, changing the metal", "Core levels of the products of the adsorption of AcOH on bare TiO₂ and SrTiO₃, changing the form and face", "Core levels of the products of the adsorption of AcOH on rutile TiO₂(110), changing how the surface is ended"], "slab": "The slab was cut from the bulk crystal, with 3 trilayers, of which the lowest is held. Its back has split water, which stands in for the crystal below. Here its cell has 80 O, 16 H, 36 Ti and 2 C in all, on 1.15 nm², which makes 0.87 of the added species per nm². Binding on this face swings with the number of layers. On the bare slab, split water is bound about 0.1 eV (8%) more strongly than the mean for six and seven layers, and NH₃ within 2% of it. The slab's highest filled level lies in its lower half, about 0.3 eV inside the upper half's gap.", "definition": "A binding energy is the energy that takes one electron out of that atom's core shell, with the other electrons relaxed and the nuclei held, as in the main line of an X-ray photoelectron spectrum (XPS). It counts from the clean face's vacuum level, with the substrate's own lines held where they are on the clean face, as spectra are aligned in practice. A measured spectrum counts from the sample's Fermi level, and so lies several eV lower, so it's the distances between the lines here, the substrate's included, that compare with one. A shift is this line less the other, so that a positive one is a higher binding energy. Its initial-state part is the change in the depth of the shell's Kohn–Sham level without a hole, and its final-state part is the rest, which is negative where the hole is better screened. Satellites, multiplets and vibrations are left out.", "method": "Plane-wave PAW DFT in VASP 6.6.1, in r²SCAN, HSE06 and PBEsol, all on that one structure, with a cutoff of 450 eV, real-space projectors, Gaussian smearing of 0.05 eV, a shifted 2×2 mesh, and the Coulomb kernel cut off across the vacuum. The PAW files are O, H, Ti_sv and C. Each energy is the difference of two self-consistent total energies, with and without the hole (ΔSCF). The hole is spherical and has no spin, and the rest of the core is frozen. The runs have no spin. The electron leaves the slab. Our own classical correction turns the thin slab, with a hole in every cell, into a thick solid with one hole. It treats the hole as a charge in a layered dielectric (after Komsa and Pasquarello, Phys. Rev. Lett. 110, 095505, 2013), whose permittivity is the slab's own answer to a field in r²SCAN. With a hole the bands' fillings are held, with few or no empty bands, so VASP's warnings of too few bands and of their order are expected. The energy is minimised until a step gains under 3 meV, or for at most 16 steps (twice, if those still gain over 30), in PBEsol from the ground state's orbitals, and then in each other functional from the last one's. That aims at the state which grows out of the ground state, though where the hole pulls an empty level down, electrons can drift into it. HSE06 took one point of that mesh, plus r²SCAN's change from there to the whole mesh. Charges are Bader's, from critic2, and count the hole's own. They're only a rough guide to a shift, since a hole makes its atom's basin swell, and the border between two atoms of one element moves easily. So a species' gain of Bader electrons overstates what the hole draws from the slab, most of all where its atom is bonded to the surface. A bond here is a distance within about 0.4 Å of the sum of two covalent radii.", "scale": "The calculation gives only differences, so each functional is made to match one measured line of each element, which no shift depends on: O 1s at 539.9 eV in H2O gas (as given by Ozaki et al., 2016); C 1s at 290.84 eV in CH4 gas (as given by Wang and Chong, 2025); Ti 2p3/2 at 453.8 eV from the Fermi level in titanium (as given by the X-Ray Data Booklet), with HSE06 made to match r²SCAN on TiCl4 gas instead. ", "known_errors": "Our lab check was on OH, water and small molecules on oxides, half of them on TiO₂. r²SCAN missed 14 measured shifts between two lines of one element in one sample by 0.30 eV on average, or 11% of their mean size (HSE06 by 0.31 eV and PBEsol by 0.29 eV), and by 1.1 at most, and had the right sign in 14 of the 14 of 0.2 eV or more. It missed 4 distances between lines of unlike elements by 0.34 eV on average, or 0.16% (HSE06 by 0.26 eV and PBEsol by 0.53 eV), and by 0.5 at most. That met our own marks. A transition metal's own line in a compound is less sure: r²SCAN missed 6 measured shifts of Ti, Cr, Fe and Co between gases by 0.45 eV on average, or 18% (HSE06 by 0.30 eV). The scale of Ti is set in a metallic crystal, and carries over to other materials less well. On such scales r²SCAN's binding energies of gases were off from measurements by -0.1 to +0.1 eV for Sn, -1.2 to -0.3 eV for Ti, -1.1 to -0.3 eV for Cr, +0.3 to +0.4 eV for Fe and +0.2 to +0.9 eV for Co (at most 0.3%), and no other element was tested. A distance between such a line and another element's has that error too, and shifts between like compounds should be surer. On the molecules by which we chose the PAW files, r²SCAN's shifts differed on average from those of all-electron PySCF, whose whole core relaxes, by 0.03 eV for O (2%; 8 molecules; 0.05 eV in the final-state part alone), 0.05 eV for C (1%; 10 molecules; 0.03 eV in the final-state part alone) and 0.09 eV for Ti (3%; 3 molecules; 0.10 eV in the final-state part alone). In tests on a few insulators and semiconductors, a line moved by 0.03 eV on average and 0.16 at most with the holes twice as far apart, at the same coverage (21 holes, in PBEsol); by 0.03 eV on average and 0.10 at most with a thicker slab (9 holes, in PBEsol); by 0.01 eV on average and 0.08 at most with a finer k-mesh (15 holes, in PBEsol); by 0.03 eV on average and 0.13 at most with a cutoff of 600 eV and exact projectors (9 holes, in r²SCAN). Between our thin slabs of one compound, the distance of the substrate's own lines from each other varies by up to about 0.4 eV (0.7 in SrTiO₃). No shift of a surface species from a free molecule was checked against measurements, and such a one also has the error of the face's vacuum level. The lines are for this coverage, and include the field of the species in the other cells. In three PBEsol tests outside metals, a quarter of the coverage moved a line by 0.14 to 0.37 eV, or 14 to 27% of the species' change to the vacuum level. A line also depends on its structure: bonds 0.02 Å shorter moved one molecule's Hf 4f by 0.22 eV.", "substrate": {"about": "Its own lines are of a hole on one atom near the clean slab's middle, which is only 4 Å under its outermost atoms, moved by their initial-state shifts to the mean of that element's atoms there.", "binding_energy_eV": {"Ti 2p3/2": {"r²SCAN": 463.75, "HSE06": 464.07, "PBEsol": 463.3}, "O 1s": {"r²SCAN": 536.06, "HSE06": 536.14, "PBEsol": 536.12}}, "standard_deviation_of_those_atoms'_levels_in_r²SCAN_eV": {"Ti": 0.2, "O": 0.26}, "electronic_permittivity_in_the_slab's_middle_in_r²SCAN": 6.2, "change_of_the_vacuum_level_from_the_clean_face's_in_r²SCAN_eV": -0.93}, "lines": [{"line": "O 1s", "atom": "O1", "which_is": "O in C2H3O2, bonded to C, and to Ti of the surface", "atoms_like_it_with_itself": 2, "bond_lengths_ang": {"C": [1.27], "surface Ti": [2.01]}, "height_over_the_clean_face's_outermost_heavy_atom_ang": 0.7, "binding_energy_eV": {"r²SCAN": 537.89, "HSE06": 537.93, "PBEsol": 537.86}, "shifts": [{"from": "the substrate's own line", "eV": {"r²SCAN": 1.83, "HSE06": 1.78, "PBEsol": 1.74}, "initial-state_part_in_r²SCAN_eV": 0.57, "final-state_part_in_r²SCAN_eV": 1.26}, {"from": "free AcOH's O bonded to C", "eV": {"r²SCAN": -0.3, "HSE06": -0.27, "PBEsol": -0.4}, "initial-state_part_in_r²SCAN_eV": 2.01, "final-state_part_in_r²SCAN_eV": -2.31}], "in_r²SCAN": {"bader_charge_without_and_with_the_hole_e": [-1.2, -0.72], "species'_gain_of_bader_electrons_with_the_hole": 0.27, "correction_for_the_hole's_images_already_included_eV": 2.85}}, {"line": "C 1s", "atom": "C2", "which_is": "C in C2H3O2, bonded to 2 O and C", "atoms_like_it_with_itself": 1, "bond_lengths_ang": {"O": [1.27, 1.27], "C": [1.49]}, "height_over_the_clean_face's_outermost_heavy_atom_ang": 1.3, "doubt": "Its energy was slow to settle, probably as electrons drifted into a level that the hole pulls down. So every functional's value may include some or all of that transfer, and a measured line may be split, or lie higher. ", "binding_energy_eV": {"r²SCAN": 294.6, "HSE06": 294.95, "PBEsol": 294.37}, "shifts": [{"from": "free AcOH's C bonded to 2 O and C", "eV": {"r²SCAN": -0.66, "HSE06": -0.53, "PBEsol": -0.8}, "initial-state_part_in_r²SCAN_eV": 1.61, "final-state_part_in_r²SCAN_eV": -2.27}], "in_r²SCAN": {"bader_charge_without_and_with_the_hole_e": [1.62, 0.47], "species'_gain_of_bader_electrons_with_the_hole": 0.33, "correction_for_the_hole's_images_already_included_eV": 2.89}}, {"line": "C 1s", "atom": "C3", "which_is": "C in C2H3O2, bonded to 3 H and C", "atoms_like_it_with_itself": 1, "bond_lengths_ang": {"H": [1.09, 1.09, 1.09], "C": [1.49]}, "height_over_the_clean_face's_outermost_heavy_atom_ang": 2.8, "binding_energy_eV": {"r²SCAN": 291.23, "HSE06": 291.32, "PBEsol": 291.15}, "shifts": [{"from": "free AcOH's C bonded to 3 H and C", "eV": {"r²SCAN": -0.34, "HSE06": -0.29, "PBEsol": -0.41}, "initial-state_part_in_r²SCAN_eV": 1.0, "final-state_part_in_r²SCAN_eV": -1.34}], "in_r²SCAN": {"bader_charge_without_and_with_the_hole_e": [-0.05, -1.1], "species'_gain_of_bader_electrons_with_the_hole": 0.19, "correction_for_the_hole's_images_already_included_eV": 3.29}}, {"line": "Ti 2p3/2", "atom": "Ti4", "which_is": "surface Ti bonded to 5 O, and to O of the species", "atoms_like_it_with_itself": 2, "bond_lengths_ang": {"O": [1.93, 1.94, 1.96, 1.96, 1.96], "species O": [2.04]}, "height_over_the_clean_face's_outermost_heavy_atom_ang": -1.3, "doubt": "Its energy was slow to settle, probably as electrons drifted into a level that the hole pulls down. So every functional's value may include some or all of that transfer, and a measured line may be split, or lie higher. ", "binding_energy_eV": {"r²SCAN": 463.94, "HSE06": 464.32, "PBEsol": 463.48}, "shifts": [{"from": "the substrate's own line", "eV": {"r²SCAN": 0.2, "HSE06": 0.25, "PBEsol": 0.18}, "initial-state_part_in_r²SCAN_eV": 0.19, "final-state_part_in_r²SCAN_eV": 0.01}], "in_r²SCAN": {"bader_charge_without_and_with_the_hole_e": [2.34, 2.12], "correction_for_the_hole's_images_already_included_eV": 2.54}}, {"line": "O 1s", "atom": "O5", "which_is": "surface O bonded to H and 2 Ti", "atoms_like_it_with_itself": 1, "bond_lengths_ang": {"H": [0.96], "Ti": [2.02, 2.03]}, "height_over_the_clean_face's_outermost_heavy_atom_ang": 0.0, "binding_energy_eV": {"r²SCAN": 537.33, "HSE06": 537.42, "PBEsol": 537.27}, "shifts": [{"from": "the substrate's own line", "eV": {"r²SCAN": 1.27, "HSE06": 1.28, "PBEsol": 1.16}, "initial-state_part_in_r²SCAN_eV": 0.0, "final-state_part_in_r²SCAN_eV": 1.27}], "in_r²SCAN": {"bader_charge_without_and_with_the_hole_e": [-1.26, -0.79], "correction_for_the_hole's_images_already_included_eV": 2.66}}], "agreement_of_the_functionals": {"shifts_whose_sign_they_agree_on": 6, "shifts_whose_sign_they_disagree_on": 0, "their_mean_span": "0.13 eV, or 17% of the shifts' mean size"}, "clean_face's_top_atoms'_binding_energies_in_r²SCAN_eV": ["O bonded to 2 Ti, 0.0 Å deep: 535.33", "Ti bonded to 6 O, 1.1 Å deep: 463.20", "O bonded to 3 Ti, 1.1 Å deep: 536.12", "Ti bonded to 5 O, 1.4 Å deep: 463.79", "O bonded to 3 Ti, 2.6 Å deep: 535.43"], "structure": {"about": "In Å, with z along the outward normal. The atoms with lines are numbered, and the rest of the species and the slab's nearest atoms follow.", "cell_ang": [[10.972, 0.0, 0.0], [3.312, 10.46, 0.0], [0.0, 0.0, 24.0]], "atoms": ["O1 0.00 0.00 0.00", "C2 -0.89 -0.68 0.60", "C3 -0.76 -0.84 2.08", "Ti4 -2.11 -1.49 -2.00", "O5 -4.00 1.08 -0.70", "O -1.86 -1.25 0.01", "H -1.72 -1.08 2.52", "H -0.32 0.06 2.52", "H -0.08 -1.67 2.25", "H -3.63 0.54 0.01", "O -0.19 -1.65 -2.06", "O -1.68 0.39 -2.07", "O -2.15 -1.51 -3.96", "O -4.06 -1.39 -1.87", "O -2.61 -3.38 -1.89", "Ti 0.27 0.23 -1.98", "Ti -5.33 0.18 -1.92", "Ti -2.75 2.05 -1.96", "O -4.08 1.15 -3.29", "O -4.03 3.60 -1.86", "O -6.40 1.86 -1.85", "O 2.21 0.13 -1.89", "O -1.64 2.81 -0.77", "O 0.75 2.12 -1.88", "Ti -4.49 -3.25 -2.19", "O -6.41 -0.63 -0.75", "O 2.13 -2.36 -0.74", "O -0.22 -4.08 -0.74", "Ti -0.92 -0.64 -5.18", "O -0.19 -4.18 -3.28", "O 0.28 0.26 -3.95", "O -4.52 -3.25 -3.98", "Ti 0.97 -3.27 -1.84"]}, "run_times": ["the ground state of a slab in VASP, in PBEsol and then r²SCAN, with its answer to a field (134 atoms): 1,373 s on 16 vCPUs (AMD EPYC).", "the ground state of a slab in VASP, in PBEsol and then r²SCAN and then HSE06 (134 atoms): 4,088 s on 16 vCPUs (AMD EPYC).", "a core hole of a slab in VASP, in PBEsol and then r²SCAN, 5 runs (134 atoms): 523 to 973 s each on 16 vCPUs (AMD EPYC, Intel Xeon).", "a core hole of a slab in VASP, in PBEsol and then r²SCAN and then HSE06, 5 runs (134 atoms): 2,243 to 3,330 s each on 16 vCPUs (AMD EPYC, Intel Xeon)."]}